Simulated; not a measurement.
{"formula": "La2TiP2N6", "space_group": "R-3m", "property": "spin–orbit splittings at the band edges", "method": {"name": "r²SCAN with spin–orbit coupling", "program": "dft", "known_error": "In our tests on 11 semiconductors with no atom heavier than tellurium, r²SCAN's split-off energies were typically 5% under the measured ones (in Carrier and Wei, arXiv:cond-mat/0403409), while its gaps are usually too narrow, and its spin splittings have had only one test against measurement (Sakano et al., arXiv:1205.3005)."}, "notes": ["The bands, and so the gap, were made self-consistent with spin–orbit coupling, with no atom moved.", "The crystal has an inversion, which with time reversal keeps every level twofold, so no band's spins are split.", "Coordinates of k are in the reciprocal axes of the conventional cell.", "The remaining notes are on the crystal's structure and ground state.", "The gap in r²SCAN is typically 20 to 30% too narrow, by our tests."], "structure": {"cell": {"a": 5.511, "c": 15.891}, "sites": [["La", "6c", 0, 0, 0.2294], ["Ti", "3a", 0, 0, 0], ["P", "6c", 0, 0, 0.4345], ["N", "18h", 0.1645, 0.8355, 0.5885]], "relaxed_in": "r²SCAN", "starting_structure": "a calculated one from the Alexandria database"}, "values": {"r²SCAN_gap_without_the_coupling_eV": 1.15, "r²SCAN_gap_with_the_coupling_eV": 1.15, "valence_top_at": "zone-boundary point k = (0, 0, 1.5)", "conduction_bottom_at": "Γ", "valence_spin_splitting_meV": 0, "valence_spin_splitting_coefficient_α_eV_Å": 0, "conduction_spin_splitting_meV": 0, "conduction_spin_splitting_coefficient_α_eV_Å": 0}, "ground_state": {"method": "r²SCAN", "program": "dft", "energy_above_hull_meV_per_atom": 80, "magnetic_order": "none"}, "notes_on_the_results": {"notes": ["Without the coupling, the conduction edge at Γ has three levels within 139 meV. With it, the second pair of levels there lies 131 meV higher than the first, and the third 157 meV higher. The closest fit to one threefold level has a split-off energy of 43 meV. That doesn't count as a value, since they may be unrelated f levels of La.", "Without the coupling, the valence edge isn't a threefold level that lies clear of the other bands, so it gets no split-off energy."]}, "run_times": {"this_property": ["r²SCAN+SOC single point with band energies (11 atoms, 4×4×4 k-mesh, with a search for the band edges over many further k-points): 9 s on 16 vCPUs (AMD EPYC)."]}}